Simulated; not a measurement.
{"formula": "Hf3Te", "space_group": "I-4", "property": "orbital make-up of the electronic states", "method": {"name": "r²SCAN, with Löwdin's projections of the states", "program": "our DFT code", "known_error": "In our tests on 61 crystals, our DFT code and VASP agreed within 0.05 eV on a centre and 1 point on a share nine times in ten, but another choice of orbitals often changes a share by 10 to 60% of itself, and typically moves a centre by 0.1 eV, or by 0.3 for an early metal's d and 0.7 for a metal's p."}, "notes": ["Our DFT code projects the states on free atoms' orbitals, made orthogonal by Löwdin's method, and our own script averages over energy, so counts and shares are approximate.", "A shell's centre is the mean energy of the middle 80% of its filled states, over all its element's atoms, and its marks are the means around their 10% and 90% points. Its count includes its share of the bonds, so a formally empty shell has one too.", "Energies are from the Fermi level, and states are counted down to −17 eV. A shell may have gaps between its marks, so its centre is a mean and needn't be a level. Weight in a distant band can pull a mark far out, and the centre too.", "Densities of states are of both spins, and are converged to about 5%, except beside narrow peaks and in dips. Those at the Fermi level are averaged over about 0.1 eV, so beside a steep edge they take in its tail.", "The rest of the states lies in shells that aren't named, such as most elements' outer s, or in no orbital, as between the atoms. Most metals' empty p shells aren't projected on, so their neighbours' counts and shares take in part of that weight.", "These states are calculated without spin–orbit coupling, which would split Hf 5d and Te 5p."], "values": {"filled_shells": {"Hf 5d": {"electrons_per_atom": 3.2, "centre_eV": -1.88, "lower_mark_eV": -6.1, "upper_mark_eV": -0.4}, "Te 5s": {"electrons_per_atom": 1.5, "centre_eV": -13.54, "lower_mark_eV": -13.9, "upper_mark_eV": -10.8}, "Te 5p": {"electrons_per_atom": 4.0, "centre_eV": -5.55, "lower_mark_eV": -6.9, "upper_mark_eV": -3.4}}, "states_at_the_fermi_level_per_eV_per_atom": 0.58, "mean_states_per_eV_per_atom_in_ranges_from_the_fermi_level": {"−1.5 to 0 eV": 0.94, "−0.3 to 0 eV": 0.73, "0 to 0.3 eV": 0.45, "0 to 1.5 eV": 0.68}, "shares_at_the_fermi_level_percent": {"Hf 5d": 86, "Te 5p": 3, "Te 5s": 1, "the rest": 10}, "states_at_the_fermi_level_per_eV_per_atom_of_its_element": {"Hf 5d": 0.67, "Te 5s": 0.015, "Te 5p": 0.063}}, "structure": {"cell": {"a": 11.215, "c": 5.596}, "sites": [["Hf", "8g", 0.0175, 0.1432, 0.2287], ["Hf", "8g", 0.0831, 0.6026, 0.0445], ["Hf", "8g", 0.1878, 0.7171, 0.4858], ["Te", "8g", 0.0306, 0.2118, 0.7273]], "relaxed_in": "r²SCAN", "starting_structure": "a calculated one from the Open Quantum Materials Database"}, "ground_state": {"method": "r²SCAN", "program": "our DFT code", "energy_above_hull_meV_per_atom": 41, "magnetic_order": "none"}, "notes_on_the_results": {"notes": ["Within 1.5 eV of the Fermi level the density of states, per eV and atom and averaged over about 0.1 eV, is highest (1.44) at −1.35 eV. It stays above half of that from −1.98 to −0.58 eV, which reaches beyond those 1.5 eV. Within 1.5 eV of the Fermi level it is lowest (0.41) at +0.25 eV."]}, "run_times": {"this_property": ["Our DFT code, r²SCAN single point with density of states (16 atoms, 7×7×7 k-mesh, 13×13×13 k-mesh for the density of states): 4.9 min on 16 vCPUs (AMD EPYC)."]}}